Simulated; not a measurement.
{"formula": "TiNbO4", "space_group": "P-1", "property": "effective masses", "method": {"name": "r²SCAN+U without spin–orbit coupling or phonons, as the bare bands' conductivity masses, averaged over each edge's carriers at 300 K", "program": "The DFT code and BoltzTraP2 26.3.1"}, "notes": ["A carrier's mass is the harmonic mean over directions.", "The distance to the next band is the least at one k-point, among the states within 0.1 eV of the edge.", "The moments are held in their order, which a real crystal may have lost at 300 K. Another order, even of nearly the same energy, can halve or double a heavy mass.", "Values are capped at 50 mₑ. A heavier mass is only rough, and the interpolation's noise can make it far too light.", "These masses can depend strongly on the U, and with the same U two codes differed by a quarter in one of our tests. Real carriers in such a crystal may hop as small polarons, which are left out.", "The remaining notes are on the crystal's structure and ground state.", "r²SCAN+U can choose the wrong magnetic order, or give one to a crystal that really has none.", "A U can give moments to a compound with one d electron that really has none, as it does the metal SrVO₃, and VO₂, whose ions really pair.", "With a U, an order of the d orbitals can distort a crystal far more than it really does."], "caution": "Some of these results are doubtful; see the notes after them.", "structure": {"cell": {"a": 4.728, "b": 5.08, "c": 5.64, "alpha": 90.3, "beta": 91.18, "gamma": 90.65}, "sites": [["Ti", "2i", 0.0054, 0.2543, 0.1648], ["Nb", "2i", 0.4938, 0.2461, 0.6804], ["O", "2i", 0.228, 0.9049, 0.1162], ["O", "2i", 0.2383, 0.4125, 0.88], ["O", "2i", 0.2772, 0.4227, 0.3838], ["O", "2i", 0.2809, 0.9257, 0.6139]], "relaxed_in": "r²SCAN+U (U = 1.4 eV on Ti)", "starting_structure": "a calculated one from the Alexandria database"}, "values": {"electron_mass_mₑ": 1.9, "electron_masses_by_direction_mₑ": {"at 20° from [111]": 1.3, "at 23° from [1−11]": 2.4, "at 14° from [10−1]": 2.9}, "electron_density_of_states_mass_mₑ": 3.4, "effective_density_of_conduction_states_at_300_K_per_cm3": 1.5e+20, "distance_to_the_next_conduction_band_of_its_spin_eV": 0.04, "hole_mass_mₑ": 6.5, "hole_masses_by_direction_mₑ": {"at 23° from [1−10]": 2.8, "at 19° from [110]": 11, "normal to the ab plane": "over 50"}, "hole_density_of_states_mass_mₑ": 5.9, "effective_density_of_valence_states_at_300_K_per_cm3": 3.6e+20, "distance_to_the_next_valence_band_of_its_spin_eV": 0.03}, "ground_state": {"method": "r²SCAN+U", "program": "dft", "energy_above_hull_meV_per_atom": 0, "magnetic_order": "antiferromagnetic"}, "notes_on_the_results": {"notes": ["Holes: 2.75 mₑ at 23° from [1−10], 11.2 at 19° from [110] and 120 normal to the ab plane, with a harmonic mean of 6.50. Their density-of-states mass, with all bands and valleys, is 5.94 mₑ. At the edge's own wavevector, the next band of its spin lies 0.12 eV lower. Among the states within 0.1 eV of the edge, that vertical distance falls to about 0.03 eV.", "The gap of these bands, 1.10 eV, is well under HSE06's, 1.94, but HSE06 can overstate the gaps of such compounds, so either may be the nearer.", "The magnetic cell is twice as large as the crystal's primitive cell. That folds the bands, so the next band can be the same one, brought from another wavevector.", "The remaining notes are on the crystal's structure and ground state.", "The crystal's relaxation began in space group P2/c with 12 atoms in the primitive cell, and didn't keep that symmetry."], "on_the_method": {"known_error": "We have no test on magnets or on bands as narrow as its holes', whose masses depend strongly on the functional and the U, and whose real carriers often hop as small polarons."}}, "run_times": {"this_property": ["r²SCAN+U single point with band energies, 6 runs (24 atoms, 160 k-points, spin-polarised): from 25 s (bands at 1 k-point) to 1.8 min (bands at 320 k-points) on 16 vCPUs (AMD EPYC), summing to 6.6 min.", "BoltzTraP2, band interpolation and Boltzmann transport (24 atoms, 14 bands, 617 irreducible k-points): 12 s on 4 vCPUs (AMD EPYC).", "Together these used 1.8 vCPU-hours."]}}